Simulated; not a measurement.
{"formula": "VFe6Al", "space_group": "P4/mmm", "property": "magnetic ground state among collinear orders", "method": {"name": "r²SCAN", "program": "dft", "known_error": "On metals of V to Ni other than oxides and halides in our tests, it told rightly whether a magnet has a net moment or is an antiferromagnet in 82 of 96, made strong magnets' net moments 14% too large on average, and gave moments to 13 of 22 that have no magnetic order. Its competing phases and elements may have used any of our builds. Put on one zero, their energies agreed within 0.13 meV per atom in nine of ten, but about one magnetic run in fifty ended in another state."}, "notes": ["The moments are spins alone, and a site's is that within a sphere whose radius is about 0.4 of its atom's shortest bond.", "A label such as Fe1 counts that element's sites, in the structure's order.", "Moments that are too large can reverse the polarisation's sign, as they do in iron.", "r²SCAN puts the magnetic metals Cr, Fe and Co too low in energy beside many of their compounds, so one that has been made can seem unstable, most of all where that element is among its competing phases.", "In our tests r²SCAN made most magnetic metals' net moments too large, a few by over half. A weak moment can be several times too large, and even a large one may not be real."], "caution": "Some of these results are doubtful; see the notes after them.", "structure": {"cell": {"a": 4.115, "c": 5.728}, "sites": [["V", "1a", 0, 0, 0], ["Fe", "1b", 0, 0, 0.5], ["Fe", "1c", 0.5, 0.5, 0], ["Fe", "4i", 0, 0.5, 0.245], ["Al", "1d", 0.5, 0.5, 0.5]], "relaxed_in": "r²SCAN", "starting_structure": "a calculated one from the Open Quantum Materials Database"}, "values": {"magnetic_order": "ferrimagnetic", "kind_of_order_is_decided_in_this_method": true, "net_moment_μB_per_formula_unit": 12.94, "magnetisation_T": 1.55, "site_moments_μB": {"V": -1.65, "Fe1": 2.76, "Fe2": 2.52, "Fe3": 2.62, "Al": -0.12}, "spin_polarisation_at_fermi_level_percent": -31, "list_of_orders": [{"order": "the ground state's order (spins opposed in all of the Fe3–V pairs at 2.49 Å, none of the Fe2–Fe3 pairs at 2.49 Å and none of the Fe1–Fe3 pairs at 2.52 Å)", "energy_meV_per_magnetic_atom": 0}, {"order": "spins opposed in all of the Fe3–V pairs at 2.49 Å, none of the Fe2–Fe3 pairs at 2.49 Å and half of the Fe1–Fe3 pairs at 2.52 Å", "energy_meV_per_magnetic_atom": 116}, {"order": "spins opposed in half of the Fe3–V pairs at 2.49 Å, half of the Fe2–Fe3 pairs at 2.49 Å and none of the Fe1–Fe3 pairs at 2.52 Å (0.5 μB on V)", "energy_meV_per_magnetic_atom": 157}]}, "ground_state": {"method": "r²SCAN", "program": "dft", "energy_above_hull_meV_per_atom": 16}, "notes_on_the_results": {"notes": ["By their coarse meshes of k-points, the list's energies can be several meV off.", "The polarisation is averaged over about 0.1 eV, and is negative since it favours the minority spin.", "Spins are opposed in all of the Fe3–V pairs at 2.49 Å and in none of the Fe1–Fe3 pairs at 2.52 Å.", "This is the lowest state found from 37 collinear starts. The list's distances and energies, per V or Fe atom, are from rougher runs with fewer k-points, on the structure relaxed from parallel spins. Some spins of a parallel start turned over by themselves, so there is no relaxed parallel state to compare with. The list leaves out further states, from +214 up."]}}